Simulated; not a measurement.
{"formula": "KPbSCl", "space_group": "R3m", "property": "refractive index and optical absorption", "method": {"name": "r²SCAN with spin–orbit coupling, by independent particles, with the shift that would give HSE06's gap without the coupling, and without excitons, local fields or phonons", "program": "dft", "known_error": "In our tests it missed 15 measured gaps of compounds of Tl, Pb or Bi by 0.4 eV on average, mostly too low, and eight refractive indices were 4% too high."}, "notes": ["Each transition is smeared by 0.1 eV, which limits how well an onset is placed.", "In our tests on five halides of Tl or Pb, HSE06's gap with the coupling was 0.4 to 1.0 eV narrower than the measured one.", "The remaining notes are on the crystal's structure and ground state.", "Without spin–orbit coupling, the gap in r²SCAN+rVV10 of a halide of Tl or Pb is typically about 10% too narrow.", "With spin–orbit coupling a gap in r²SCAN+rVV10 is usually too narrow, so it needn't be nearer the real one than the gap without."], "values": {"refractive_index_at_long_wavelengths": 2.22, "electronic_permittivity": 4.93, "refractive_index_at_589_nm": 2.37, "refractive_index_at_589_nm_by_polarisation": {"across c": 2.45, "along c": 2.22}, "birefringence_at_long_wavelengths": 0.159, "birefringence_at_589_nm": 0.224, "abbe_number": 8.6, "onset_of_direct_absorption_at_1_per_μm_eV": 2.78, "onset_above_band_gap_eV": 0.11, "onset_of_direct_absorption_at_10_per_μm_eV": 3.24, "direct_absorption_at_589_nm_per_μm": 0, "efficiency_of_an_ideal_solar_cell_0.5_μm_thick_by_direct_absorption_percent": 6.8}, "structure": {"cell": {"a": 4.22, "c": 22.388}, "sites": [["K", "3a", 0, 0, 0], ["Pb", "3a", 0, 0, 0.4899], ["S", "3a", 0, 0, 0.7589], ["Cl", "3a", 0, 0, 0.2502]], "relaxed_in": "r²SCAN+rVV10", "starting_structure": "a calculated one from the Alexandria database"}, "ground_state": {"method": "r²SCAN+rVV10", "program": "dft", "energy_above_hull_meV_per_atom": 76, "magnetic_order": "none"}, "notes_on_the_results": {"notes": ["Every transition is moved up by 0.41 eV, which without the coupling would make the least direct gap 3.21 eV, as in HSE06. The coupling narrows r²SCAN's least direct gap by 0.43 eV, to 2.37 eV, which the shift makes 2.78 eV. It narrows r²SCAN's band gap by 0.39 eV, and the same change turns the 3.06 eV in HSE06 into 2.66 eV.", "The polarisations' onsets lie close together: their spread, from where one reaches 1 per μm to where all do, is 0.02 eV.", "Up to 10 eV, the mean ε₂, smoothed by 0.1 eV, has peaks of 7.4 at 4.9 eV, 8.0 at 5.6 eV, 7.4 at 6.7 eV and 2.4 at 8.5 eV.", "Sunlight (AM1.5G) offers 4.4 mA/cm² above the band gap of 2.66 eV, of which a film 500 nm thick on a mirror, with no reflection at its front, absorbs 3.2 by direct transitions. With only the radiative loss of a perfect absorber with that gap, a film's efficiency would be 6.8%.", "Without the coupling, by the same functional and shift, absorption would reach 1 per μm at 3.25 eV, which is 0.19 eV above its band gap of 3.06 eV; the index at 589 nm would be 2.29; the Abbe number would be 13.5; a film's efficiency would be 2.3%."]}, "run_times": {"this_property": ["r²SCAN single point, 2 runs (4 atoms): 4 s (100 k-points) and 8 s (392 k-points) on 4 vCPUs (Intel Xeon).", "r²SCAN single point with band energies, 3 runs (4 atoms, 100 k-points): from 5 s (bands at 7 k-points) to 9 s (bands at 69 k-points) on 4 vCPUs (Intel Xeon), summing to 22 s.", "HSE06 single point with band energies (4 atoms, 100 k-points, bands at 3 k-points): 23 s on 16 vCPUs (Intel Xeon).", "r²SCAN+SOC single point with band energies (4 atoms, 100 k-points, with a search for the band edges over many further k-points): 5 s on 16 vCPUs (Intel Xeon).", "r²SCAN+SOC single point with independent-particle optics (4 atoms, 196 k-points, 24,500-point k-mesh for the optics, 80 bands): 4.8 min on 16 vCPUs (Intel Xeon).", "r²SCAN single point with independent-particle optics (4 atoms, 196 k-points, 24,500-point k-mesh for the optics, 40 bands): 90 s on 16 vCPUs (Intel Xeon).", "r²SCAN single point with independent-particle optics (4 atoms, 196 k-points, 40 bands, k·p interpolation between the k-points): 19 s on 4 vCPUs (Intel Xeon).", "Together these used 1.9 vCPU-hours."]}}